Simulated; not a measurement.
{"formula": "AgNiAuF6", "space_group": "P-31c", "property": "band gap and magnetic moments under pressure", "method": {"name": "r²SCAN+U (U = 2.4 eV on Ni), from cells of slightly less and more volume with the shape and atoms relaxed, at 0 K", "program": "dft", "known_error": "In our tests of r²SCAN on nine mostly stiff crystals without moments, the gap's dE/d ln V was on average 1.0 eV from the measured one and its dE/dP 7 meV per GPa, though a soft crystal's error per GPa can be many times that, and those tests say nothing of a magnet's slopes."}, "notes": ["The slopes leave out spin–orbit coupling, which can change them.", "The remaining notes are on the crystal's structure and ground state.", "r²SCAN+U can choose the wrong magnetic order, or give one to a crystal that really has none."], "caution": "The crystal's structure or ground state is in some doubt; see the notes after the results.", "values": {"gap_slope_with_pressure_meV_per_GPa": -59.4, "gap_slope_with_log_volume_eV": 2.69, "least_direct_gap_slope_with_log_volume_eV": 2.69, "log_moment_slope_with_log_volume": 0.34, "hydrostatic_bulk_modulus_GPa": 45.3}, "structure": {"cell": {"a": 5.483, "c": 9.838}, "sites": [["Ag", "2b", 0, 0, 0], ["Ni", "2c", "1/3", "2/3", 0.25], ["Au", "2d", "2/3", "1/3", 0.25], ["F", "12i", 0.0188, 0.3633, 0.1394]], "relaxed_in": "r²SCAN+U (U = 2.4 eV on Ni)", "starting_structure": "a calculated one from the Alexandria database"}, "ground_state": {"method": "r²SCAN+U", "program": "dft", "energy_above_hull_meV_per_atom": 162, "band_gap_eV": 0.63, "band_gap_with_spin_orbit_eV": 0.57, "magnetic_order": "antiferromagnetic"}, "notes_on_the_results": {"notes": ["With 2% less and more volume (steps of 0.02 in ln V), and the shape and atoms relaxed, in the same magnetic order, the pressure changes by +0.95 and −0.87 GPa, which is a bulk modulus of 45.3 GPa. Each 1% of volume changes a by 0.00% and c by 1.00%.", "The r²SCAN+U gap changes by −51 meV when squeezed and by +57 meV when stretched, so dE/d ln V is 2.69 eV and dE/dP is −59.4 meV per GPa.", "The gap stays direct, so the least direct gap has nearly the same slope.", "The integral of the spin density's size, which is 0.44 μB per atom, changes by −0.68% when squeezed and by +0.68% when stretched, so d ln m/d ln V is 0.34.", "The remaining notes are on the crystal's structure and ground state.", "The crystal has moments on Au, which has no U, and in our tests on such compounds the gap in r²SCAN+U was typically a third of HSE06's."]}, "run_times": {"this_property": ["r²SCAN+U relaxation in a fixed cell, 5 runs (18 atoms, 196 k-points, spin-polarised): from 22 s (2 steps) to 82 s (3 steps) on 16 vCPUs, summing to 4.2 min.", "r²SCAN+U single point with band energies, 3 runs (18 atoms, 196 k-points, bands at 34 k-points, spin-polarised): 20 to 39 s each on 16 vCPUs, summing to 97 s.", "Together these used 92 vCPU-minutes."]}}